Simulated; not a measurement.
{"formula": "KAgIrF6", "space_group": "P312", "property": "a calculation that gave no result", "of": {"calculation": "an absorption spectrum", "settings": {"gap": "HSE06", "wavelength": 589, "thickness": 500}}, "method": {"name": "an absorption spectrum, for the crystal as relaxed in r²SCAN", "program": "dft"}, "notes": ["The remaining notes are on the crystal's structure and ground state.", "The magnetic orders were compared without spin–orbit coupling, which is strong on Ir, and can change which is lowest.", "r²SCAN can choose the wrong magnetic order, or give one to a crystal that really has none."], "caution": "The crystal's structure or ground state is in some doubt; see the notes after the results.", "structure": {"cell": {"a": 5.986, "c": 5.115}, "sites": [["K", "1a", 0, 0, 0], ["Ag", "1d", "1/3", "2/3", 0.5], ["Ir", "1f", "2/3", "1/3", 0.5], ["F", "6l", 0.3968, 0.061, 0.7107]], "relaxed_in": "r²SCAN", "starting_structure": "a calculated one from the Alexandria database"}, "ground_state": {"method": "r²SCAN", "program": "dft", "energy_above_hull_meV_per_atom": 24, "magnetic_order": "antiferromagnetic", "kind_of_order_is_decided_in_this_method": false}, "notes_on_the_results": {"notes": ["The electrons settled in another state when the spectrum was calculated.", "The remaining notes are on the crystal's structure and ground state.", "The magnetic order is undecided, since the lowest states are too close to rank with confidence.", "Without a U, the gap in r²SCAN of a compound with moments on an open d shell can be several times too narrow.", "Spin–orbit coupling takes the ground state's largest spin moment from 0.51 to 0.28 μB."]}, "run_times": {"this_calculation": ["r²SCAN single point with independent-particle optics (18 atoms, 150 k-points, 74 empty bands, k·p interpolation between the k-points, spin-polarised): 18 min on 16 vCPUs (AMD EPYC)."]}}